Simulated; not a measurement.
{"defect": "a vacancy of O", "passivant": "2 H", "place": "1.2 Å into the amorphous SiO₂ from interface 1, the Ga face, (0001), of GaN under SiO₂", "stack": "SiO₂ on the polar faces of GaN", "series": ["the passivants of one O vacancy (at O241, a vacancy of O) in a stack of SiO₂ on the polar faces of GaN, by the passivant", "2 H at the O vacancy of amorphous SiO₂ in a stack of SiO₂ on the polar faces of GaN, by its depth at interface 1, the Ga face, (0001), of GaN under SiO₂"], "model": "The clean cell has 266 atoms and is 11.5 × 11.5 Å in the plane. It repeats 12 Å of GaN and 13 Å of amorphous SiO₂, with no vacuum. In the plane the GaN has r²SCAN's lattice constant (a = 3.184 Å). The film is one small, fully bonded network of about 2.3 g/cm³, which stands in for the glass. Interface 1 has 12 Ga–O bonds to the film. Interface 2 has seven N–Si and four N–Ga bonds to the film, with four Ga atoms in the film beside it. Both faces' bonding was chosen by counting electrons, to fill every bond and to offset the crystal's polarisation. The cell has one threefold Ga atom and three threefold O atoms. The cell is one of 48 networks that were annealed by switching bonds under a model of springs, with six H atoms on chosen sorts of site. The learned potential PET-MAD relaxed the lowest, and r²SCAN chose among eight for a low energy, a clean gap, a small field in the channel and a usual density. The cell was aged until 47 anneals and pushes with PET-MAD proposed nothing that r²SCAN put 0.01 eV lower. r²SCAN then relaxed its atoms and its period. A real interface has many local structures, and this is only one.", "method": "Plane-wave PAW DFT in our DFT code, with waves that fade out about a cutoff of 510 eV and end at 561, the one k-point (¼, ¼, ¼) and 0.01 eV of Gaussian smearing. The meta-GGA r²SCAN and the screened hybrid HSE06 each relaxed all the atoms, at a fixed lattice. The learned potential PET-MAD, which knows no charge, relaxed 48 starts of the bare defect and 102 with the passivant, and proposed their forms. Rough neutral single points, and then the relaxed states' orbitals, suggested which charges could be stable with the Fermi level between about -1.0 and 4.8 eV on HSE06's scale below. No charge past ±4 was tried, nor past ±2 in a cell that differs from the clean one only by an O atom or an added H. r²SCAN relaxed the likeliest forms, and any that were built by rule, with the charge +2, +1 or 0 when bare and +4, +3, +2, +1 or 0 with the passivant. In each charge that the bare defect or the passivated one held, it also relaxed any new form among the lowest two that another learned potential found from those forms and 32 or more distortions. For the bare and the passivated defect that search had two rounds, whose starts and forms are counted together, repeats included. The second had more and other distortions, and handed up to twice as many forms to r²SCAN. HSE06 relaxed the lowest of them, and further starts. Each charge's lowest state was then solved again with a free spin and a search for lower electronic states. A charge counts only if it stays at the defect, and its periodic images are removed by this study's own solution of Komsa and Pasquarello's model for layered dielectrics. The single points are only of the charges that HSE06 holds. So small a cell can't show a shallow level. A layer's band edges are calculated apart, in the same functional on a k-mesh, and lined up by the potential at its inner atoms. They are the bulk material's, and lack a thin layer's confinement, though a monolayer's are those of the lone sheet. A crystal's have r²SCAN's shift from spin–orbit coupling, which nothing else has, and a glass's lie in the tails of its bands. No energy has vibrations or temperature.", "known_errors": "Against 10 measured activation energies of H₂'s reaction with dangling bonds and of the H's loss, with zero-point terms, HSE06 was 0.35 eV off on average (16% of their size). That missed our marks, but beat predicting no change between like cases. The others' mean misses were: HISS 0.36 eV (17%), r²SCAN 0.39 eV (18%). At the Si and Ge of a channel, its barriers counted from H₂ in the gas were on average 0.33 eV too low (21%), and its energies to free an H atom 0.48 eV too high (18%). Some of the measured barriers count from H₂ dissolved in the oxide, which could move that first error by 0.1 eV (6%) either way. Those are all in Si, SiGe, SiC or SiO₂, and no other material's, passivant's or step's energy was checked. r²SCAN's anharmonic X–H stretches were on average 2.6% from 12 measured ones, some of them on free surfaces. That failed our check, as it did no better between like cases than predicting no change. Against 10 measured levels of dangling bonds at Si and SiC under SiO₂, HSE06 was 0.58 eV off on average (28% of the gap). That failed our check, as it did no better between like cases than predicting no change. On Si its +1/0 levels were on average 0.31 eV too low (28%), and its 0/−1 levels 0.13 eV too high (12%). On SiC those of a C adatom over a second-layer C, which may not be the measured centre, were 2.01 eV too high (62%). On the hollow site, which was tried afterwards, its +1/0 level was 0.43 eV too low (13%), and its 0/−1 level 0.92 eV too high (28%). Against 46 measured levels of main-group defects in bulk crystals, placed in the middle of such stacks' channels, HSE06 gave a value for 43, and was 0.13 eV off on average (7% of the gap). That missed our marks, but beat predicting no change between like cases. Against 24 measured levels of transition metals placed likewise, HSE06 was 0.18 eV off on average (13% of the gap). That passed our check. Against 9 measured levels in insulators, which are less surely assigned, HSE06 gave a value for 7, and was 0.54 eV off on average (8% of the insulator's calculated gap), mostly too low. That missed our marks, but beat predicting no change between like cases. Against 36 measured valence offsets at insulators, HSE06 was 0.73 eV off on average (36% of their size), mostly too low. That missed our marks, but beat predicting no change between like cases. HSE06's isotropic hyperfine couplings were a median of 22% from 9 measured ones. That missed our marks, but beat predicting no change between like cases. This stack's HSE06 barrier for holes from GaN into amorphous SiO₂, at its (0001) face, is 1.16 eV (53%) under the median of 4 laboratories' measurements, which span 1.4 eV. This stack's HSE06 barrier for holes from GaN into amorphous SiO₂, at its (000-1) face, is 1.60 eV (60%) under the median of 2 laboratories' measurements, which span 1.1 eV. This stack's HSE06 barrier for electrons from GaN into amorphous SiO₂, at its (0001) face, is 0.31 eV (11%) over one laboratory's measurement. This stack's HSE06 barrier for electrons from GaN into amorphous SiO₂, at its (000-1) face, is 1.10 eV (52%) over one laboratory's measurement. A 4×4 k-mesh moved r²SCAN's formation energies of seven defects by up to 0.03 eV (about 1%) in a stack on Si that is 12 Å wide, and a Si vacancy's by 0.18 eV (about 5%) in one of 11 Å. The search for forms had one round unless the method says two, and it can miss a lower one, above all in a glass. After one round, a harder search put some charge over 0.1 eV lower in r²SCAN in 18 of 70 random defects, by 0.55 eV on average (19% of those formation energies) and up to 1.3. After two, a third round did so in 8 of 50 others, by 0.47 eV on average (23% of those formation energies) and up to 1.0. A state with fewer than two unpaired electrons had our DFT code's light search for lower electronic states, and its standard one lowered none of 180 such states. In 139 defects, VASP's r²SCAN levels on the same structures differed by 0.02 eV on average (0.8% of the first layer's HSE06 gap). In 73 cases drawn at random, a wider search from another seed found a passivated form over 0.1 eV lower in r²SCAN for 21, by up to 3.44 eV (74% of its binding energy). In 69 cases, VASP's r²SCAN binding energy on the same structures differed by 0.03 eV on average (0.5%).", "notes": ["In HSE06's charge +4 the passivant has left the vacancy's neighbours, and bonds only to O153 and O229. That charge's energies and levels are those of the open vacancy with the passivant beside it.", "In HSE06's charge +3 the passivant has left the vacancy's neighbours, and bonds only to O153 and O229. That charge's energies and levels are those of the open vacancy with the passivant beside it.", "The lone interstitial: In HSE06's charge +1 it brings the new bond O158–H267.", "Bare: The defect may have further levels in its own layer's wider gap, since a charge whose orbital lies in the bands of GaN can't be kept on it here.", "With the passivant: The defect may have further levels in its own layer's wider gap, since a charge whose orbital lies in the bands of GaN can't be kept on it here."], "conventions": "Edges, levels and orbitals count from each functional's own valence edge of GaN, where that layer comes nearest to the bare defect, though a lone interstitial inside that layer counts from the edge at its own place. A built-in field makes that edge vary with depth, which moves any energy that changes the charge. A binding energy is what it takes to remove the passivant, and a reaction energy is negative where passivation gives energy off. An energy at an edge or at mid-gap has the Fermi level there in GaN, and each defect in its lowest held charge. Atoms keep their numbers in the clean stack, added ones follow those, and z runs across the layers. Each near atom is at its periodic image nearest the defect, so a bond may cross the cell's edge. An IAO charge is an atom's charge in our DFT code's intrinsic atomic orbitals.", "band_edges_eV": {"HSE06": {"GaN": {"valence": 0.0, "conduction": 3.21}, "amorphous SiO₂": {"valence": -1.04, "conduction": 6.43}}, "HISS": {"GaN": {"valence": 0.0, "conduction": 4.06}, "amorphous SiO₂": {"valence": -1.33, "conduction": 7.21}}, "TASK": {"GaN": {"valence": 0.0, "conduction": 3.11}, "amorphous SiO₂": {"valence": -0.92, "conduction": 7.57}}, "r²SCAN": {"GaN": {"valence": 0.0, "conduction": 2.36}, "amorphous SiO₂": {"valence": -0.76, "conduction": 5.6}}, "G₀W₀ from HSE06, in the bulk crystal, on HSE06's scale, with no like correction to the defect's levels": {"known_error": "G₀W₀'s edges aren't shown to be better than the hybrids'. It has no vertex terms or vibrations, its gap of Si is 1.41 eV, or 26% over the 1.12 measured at room temperature, and a start from r²SCAN made seven crystals' gaps 6 to 15% narrower.", "GaN": {"valence": -0.8, "conduction": 3.11}}}, "binding_energy_eV": {"against 2 free H atoms": {"with both in charge +2": {"HSE06": 5.32, "HISS": 5.38, "r²SCAN": 5.49}, "with both in charge +1": {"HSE06": 5.29, "HISS": 5.37, "r²SCAN": 5.42}, "with both in charge 0": {"HSE06": 5.58, "HISS": 5.97, "r²SCAN": 5.71}, "at the valence edge": {"HSE06": 7.69, "HISS": 8.51, "r²SCAN": 6.56}, "at mid-gap": {"HSE06": 5.32, "HISS": 5.38, "r²SCAN": 5.49}, "at the conduction edge": {"HSE06": 5.58, "HISS": 5.97, "r²SCAN": 5.71}}, "against 2 separate atoms of interstitial H, as found at one place 3.9 Å into the amorphous SiO₂": {"at the valence edge, where HSE06 gives that the charge +1": {"HSE06": -2.63, "r²SCAN": -2.68}, "at mid-gap, where HSE06 gives that the charge +1": {"HSE06": -1.79, "r²SCAN": -1.39}, "at the conduction edge, where HSE06 gives that the charge +1": {"HSE06": 1.67, "r²SCAN": 1.2}}}, "reaction_energy_at_mid-gap_eV": {"exchanging atoms with H₂ molecules": {"HSE06": -0.79, "HISS": -0.85, "r²SCAN": -0.82}}, "effect on the gap of GaN": {"bare, it has a deep level in the gap; with the passivant, it has a deep level in the gap, but in charge +4 the passivant has left the vacancy": ["HSE06", "HISS", "TASK", "r²SCAN"]}, "lowest_held_charges_as_the_Fermi_level_rises_through_that_gap": {"bare": {"HSE06": ["+2", "0"], "HISS": ["+2", "0"], "TASK": ["+2", "0"], "r²SCAN": ["+2", "0"]}, "passivated": {"HSE06": ["+4", "+2", "0"], "HISS": ["+4", "+2", "0"], "TASK": ["+4", "+2", "0"], "r²SCAN": ["+4", "+2", "0"]}}, "charge_transition_levels_eV": {"bare": {"+2/+1, which are never the lowest together in HSE06": {"HSE06": 2.62, "HISS": 3.07, "TASK": 1.99, "r²SCAN": 1.93}, "+2/0": {"HSE06": 2.33, "HISS": 2.9, "TASK": 1.72, "r²SCAN": 1.67}, "+1/0, which are never the lowest together in HSE06": {"HSE06": 2.04, "HISS": 2.73, "TASK": 1.45, "r²SCAN": 1.41}}, "passivated": {"+4/+3, which are never the lowest together in HSE06": {"HSE06": 1.83, "HISS": 2.23, "TASK": 1.17, "r²SCAN": 1.16}, "+4/+2": {"HSE06": 1.18, "HISS": 1.57, "TASK": 0.49}, "+3/+2, which are never the lowest together in HSE06": {"HISS": 0.9, "r²SCAN": -0.09}, "+2/+1, which are never the lowest together in HSE06": {"HSE06": 2.65, "HISS": 3.08, "TASK": 2.22, "r²SCAN": 2.0}, "+2/0": {"HSE06": 2.2, "HISS": 2.6, "TASK": 1.64, "r²SCAN": 1.56}, "+1/0, which are never the lowest together in HSE06": {"HSE06": 1.74, "HISS": 2.13, "TASK": 1.06, "r²SCAN": 1.12}}}, "agreement_of_the_functionals": {"spread_of_the_binding_energy_at_mid-gap": "0.17 eV, or 3% of HSE06's binding energy", "all_give_the_reaction_with_the_elements_one_sign": true}, "bare_at_mid-gap_in_HSE06": [{"charge": "+2", "net_spin_moment_mu_B": 0, "atoms": [{"atom": "Si204", "bonds_angstrom": {"O261": 1.569, "O243": 1.574, "O265": 1.621, "O245": 1.814}, "bond_angles_degrees": [86.1, 108.8, 110.6, 111.6, 116.0, 119.4], "iao_charge": 1.81, "iao_charge_in_the_clean_stack": 1.78}, {"atom": "Ga147", "bonds_angstrom": {"N134": 1.874, "N133": 1.875, "N131": 1.885}, "bond_angles_degrees": [115.8, 118.3, 118.9], "iao_charge": 0.98, "iao_charge_in_the_clean_stack": 0.96}, {"atom": "Ga136", "bonds_angstrom": {"N129": 1.873, "N122": 1.882, "N121": 1.901}, "bond_angles_degrees": [116.9, 117.0, 120.4], "iao_charge": 0.97, "iao_charge_in_the_clean_stack": 0.96}, {"atom": "O153", "bonds_angstrom": {"Si185": 1.613, "Ga150": 1.815}, "bond_angles_degrees": [128.6], "iao_charge": -0.87, "iao_charge_in_the_clean_stack": -0.81}], "distances_across_the_defect_angstrom": {"Si204–Ga147": 4.61}, "new_bonds_angstrom": {"Si204–O245": 1.81}, "broken_bonds_angstrom": {"Ga136–O153": 3.5}, "largest_move_of_a_host_atom_angstrom": {"within 5 Å": 1.33, "beyond": 0.44}, "included_correction_for_periodic_images_eV": 0.5}], "passivated_in_HSE06": [{"charge": "+4", "net_spin_moment_mu_B": 0, "atoms": [{"atom": "H267", "bonds_angstrom": {"O153": 0.97}, "iao_charge": 0.44}, {"atom": "H268", "bonds_angstrom": {"O229": 0.973}, "iao_charge": 0.42}, {"atom": "Si204", "bonds_angstrom": {"O261": 1.565, "O243": 1.588, "O265": 1.617, "O245": 1.794}, "bond_angles_degrees": [86.9, 111.4, 111.6, 111.8, 113.5, 118.8], "iao_charge": 1.82, "iao_charge_in_the_clean_stack": 1.78}, {"atom": "Ga147", "bonds_angstrom": {"N133": 1.866, "N134": 1.872, "N131": 1.883}, "bond_angles_degrees": [116.5, 118.9, 119.6], "iao_charge": 0.97, "iao_charge_in_the_clean_stack": 0.96}, {"atom": "Ga136", "bonds_angstrom": {"N122": 1.873, "N129": 1.879, "N121": 1.895}, "bond_angles_degrees": [116.4, 117.8, 122.0], "iao_charge": 0.96, "iao_charge_in_the_clean_stack": 0.96}, {"atom": "O153", "bonds_angstrom": {"H267": 0.97, "Si185": 1.724, "Ga150": 2.05}, "bond_angles_degrees": [115.5, 118.7, 125.8], "iao_charge": -0.75, "iao_charge_in_the_clean_stack": -0.81}], "distances_across_the_defect_angstrom": {"Si204–Ga147": 4.7}, "new_bonds_angstrom": {"O153–H267": 0.97, "Si204–O245": 1.79, "O229–H268": 0.97}, "broken_bonds_angstrom": {"Ga136–O153": 3.57}, "largest_move_of_a_host_atom_angstrom": {"within 5 Å": 1.4, "beyond": 0.51}, "included_correction_for_periodic_images_eV": 2.11}, {"charge": "+3", "net_spin_moment_mu_B": 1, "atoms": [{"atom": "H267", "bonds_angstrom": {"O153": 0.969}, "iao_charge": 0.44}, {"atom": "H268", "bonds_angstrom": {"O229": 0.971}, "iao_charge": 0.42}, {"atom": "Si204", "bonds_angstrom": {"O261": 1.554, "O243": 1.589, "O265": 1.619, "O245": 1.804}, "bond_angles_degrees": [86.5, 109.9, 111.9, 113.0, 114.1, 118.2], "iao_charge": 1.82, "iao_charge_in_the_clean_stack": 1.78}, {"atom": "Ga147", "bonds_angstrom": {"N133": 1.98, "N134": 1.99, "N131": 2.011}, "bond_angles_degrees": [105.1, 105.9, 108.1], "iao_charge": 0.6, "iao_charge_in_the_clean_stack": 0.96}, {"atom": "Ga136", "bonds_angstrom": {"N122": 1.874, "N129": 1.875, "N121": 1.896}, "bond_angles_degrees": [116.5, 118.0, 121.5], "iao_charge": 0.96, "iao_charge_in_the_clean_stack": 0.96}, {"atom": "O153", "bonds_angstrom": {"H267": 0.969, "Si185": 1.716, "Ga150": 2.071}, "bond_angles_degrees": [115.9, 118.1, 125.9], "iao_charge": -0.75, "iao_charge_in_the_clean_stack": -0.81}, {"atom": "Ga143", "bonds_angstrom": {"N125": 1.894, "N128": 1.919, "N131": 1.923}, "bond_angles_degrees": [110.0, 112.5, 113.0], "iao_charge": 0.96, "iao_charge_in_the_clean_stack": 0.97}, {"atom": "O229", "bonds_angstrom": {"H268": 0.971, "Si197": 1.716}, "bond_angles_degrees": [111.5], "iao_charge": -0.77, "iao_charge_in_the_clean_stack": -0.87}], "distances_across_the_defect_angstrom": {"Si204–Ga147": 4.36}, "new_bonds_angstrom": {"O153–H267": 0.97, "Si204–O245": 1.8, "O229–H268": 0.97}, "broken_bonds_angstrom": {"Ga136–O153": 3.56, "Ga143–O229": 2.32}, "largest_move_of_a_host_atom_angstrom": {"within 5 Å": 1.42, "beyond": 0.5}, "hirshfeld_spins": {"N133": 0.08}, "hyperfine_couplings_MHz": [{"atom": "Ga147", "isotope": "Ga-69", "isotropic": 3137.3, "principal_values": [3039.3, 3041.4, 3331.2]}, {"atom": "N133", "isotope": "N-14", "isotropic": 40.1, "principal_values": [35.8, 36.0, 48.3]}, {"atom": "N131", "isotope": "N-14", "isotropic": 37.1, "principal_values": [34.2, 34.4, 42.6]}, {"atom": "N134", "isotope": "N-14", "isotropic": 32.0, "principal_values": [28.5, 28.7, 38.8]}], "localised_orbitals": [{"eV": 0.77, "spin": "up", "filling": 1.0, "share_on_the_near_atoms": 0.67, "largest_shares": {"Ga147": 0.51, "N133": 0.1, "N134": 0.08}}], "included_correction_for_periodic_images_eV": 1.32}, {"charge": "+2", "net_spin_moment_mu_B": 0, "atoms": [{"atom": "H267", "bonds_angstrom": {"O238": 0.998}, "iao_charge": 0.4}, {"atom": "H268", "bonds_angstrom": {"Si204": 1.522}, "iao_charge": -0.21}, {"atom": "Si204", "bonds_angstrom": {"H268": 1.522, "O261": 1.589, "O265": 1.602, "O243": 1.624}, "bond_angles_degrees": [106.3, 107.6, 108.9, 109.9, 111.7, 112.3], "iao_charge": 1.6, "iao_charge_in_the_clean_stack": 1.78}, {"atom": "Ga147", "bonds_angstrom": {"N134": 1.889, "N131": 1.891, "N133": 1.895}, "bond_angles_degrees": [113.6, 115.1, 118.3], "iao_charge": 0.94, "iao_charge_in_the_clean_stack": 0.96}, {"atom": "Ga136", "bonds_angstrom": {"N122": 1.875, "N129": 1.887, "N121": 1.891}, "bond_angles_degrees": [114.7, 119.2, 119.4], "iao_charge": 0.97, "iao_charge_in_the_clean_stack": 0.96}, {"atom": "O153", "bonds_angstrom": {"Si185": 1.591, "Ga150": 1.837}, "bond_angles_degrees": [126.4], "iao_charge": -0.86, "iao_charge_in_the_clean_stack": -0.81}, {"atom": "Ga149", "bonds_angstrom": {"N123": 1.855, "N135": 1.888, "N133": 1.903}, "bond_angles_degrees": [115.0, 117.6, 118.0], "iao_charge": 0.99, "iao_charge_in_the_clean_stack": 0.98}, {"atom": "O152", "bonds_angstrom": {"Si201": 1.593, "Ga148": 1.814}, "bond_angles_degrees": [127.6], "iao_charge": -0.86, "iao_charge_in_the_clean_stack": -0.81}], "distances_across_the_defect_angstrom": {"Si204–Ga147": 3.55}, "new_bonds_angstrom": {"Si204–H268": 1.52, "O238–H267": 1.0}, "broken_bonds_angstrom": {"Ga136–O153": 3.11, "Ga149–O152": 3.08}, "largest_move_of_a_host_atom_angstrom": {"within 5 Å": 0.76, "beyond": 0.25}, "localised_orbitals": [{"eV": 3.47, "spin": "both", "filling": 0.0, "share_on_the_near_atoms": 0.42, "largest_shares": {"Ga147": 0.17, "Ga136": 0.08, "H268": 0.08, "N133": 0.05}}], "included_correction_for_periodic_images_eV": 0.43, "near_atoms_angstrom": {"H268": [-0.12, 0.18, 0.09], "Si204": [-0.63, 1.49, 0.67], "Ga147": [-0.28, -0.32, -2.36], "O261": [-1.39, 2.24, -0.52], "O243": [0.63, 2.38, 1.16], "O265": [-1.69, 1.24, 1.84], "O254": [0.69, -0.6, 2.7], "N134": [0.22, 1.44, -2.81], "N133": [1.01, -1.65, -2.76], "N131": [-2.06, -0.87, -2.7], "Si182": [1.05, -2.18, 2.54], "O260": [2.21, -2.34, 1.42], "O153": [2.59, 2.39, -0.55], "Ga150": [2.01, 1.96, -2.24], "O229": [-2.74, -2.53, -0.12], "Si185": [1.81, 3.27, 0.52], "O247": [0.83, -3.68, -0.4], "Si207": [1.42, 0.56, 3.61], "Ga149": [2.84, -1.16, -2.51], "Ga146": [-3.49, -2.16], "O235": [2.87, 0.89, 2.98], "Si201": [2.23, -3.59, 0.39], "O211": [0.44, 1.83, 3.8], "N135": [3.3, 0.65, -2.8], "O238": [1.1, 4.57, -0.37], "O152": [3.48, -3.48, -0.59], "N129": [2.34, 3.74, -2.94], "H267": [1.15, 5.38, 0.2], "N123": [4.14, -2.38, -2.99], "Ga148": [3.63, -4.11, -2.28], "Ga136": [4.11, 4.25, -2.53], "N121": [5.49, 2.96, -2.66], "N122": [4.93, -5.41, -2.86]}}, {"charge": "+1", "net_spin_moment_mu_B": 1, "atoms": [{"atom": "H267", "bonds_angstrom": {"O238": 0.991}, "iao_charge": 0.4}, {"atom": "H268", "bonds_angstrom": {"Si204": 1.469}, "iao_charge": -0.17}, {"atom": "Si204", "bonds_angstrom": {"H268": 1.469, "O261": 1.6, "O265": 1.612, "O243": 1.638}, "bond_angles_degrees": [107.3, 108.1, 108.6, 110.0, 111.4, 111.5], "iao_charge": 1.54, "iao_charge_in_the_clean_stack": 1.78}, {"atom": "Ga147", "bonds_angstrom": {"N131": 2.003, "N133": 2.005, "N134": 2.007}, "bond_angles_degrees": [105.3, 105.8, 107.2], "iao_charge": 0.62, "iao_charge_in_the_clean_stack": 0.96}, {"atom": "Ga136", "bonds_angstrom": {"N122": 1.874, "N129": 1.882, "N121": 1.892}, "bond_angles_degrees": [115.6, 118.8, 119.5], "iao_charge": 0.97, "iao_charge_in_the_clean_stack": 0.96}, {"atom": "O153", "bonds_angstrom": {"Si185": 1.588, "Ga150": 1.836}, "bond_angles_degrees": [131.6], "iao_charge": -0.87, "iao_charge_in_the_clean_stack": -0.81}, {"atom": "Ga149", "bonds_angstrom": {"N123": 1.866, "N133": 1.885, "N135": 1.896}, "bond_angles_degrees": [114.4, 117.3, 118.9], "iao_charge": 0.98, "iao_charge_in_the_clean_stack": 0.98}, {"atom": "O152", "bonds_angstrom": {"Si201": 1.592, "Ga148": 1.817}, "bond_angles_degrees": [127.3], "iao_charge": -0.86, "iao_charge_in_the_clean_stack": -0.81}], "distances_across_the_defect_angstrom": {"Si204–Ga147": 3.53}, "new_bonds_angstrom": {"Si204–H268": 1.47, "O238–H267": 0.99}, "broken_bonds_angstrom": {"Ga136–O153": 3.29, "Ga149–O152": 3.13}, "largest_move_of_a_host_atom_angstrom": {"within 5 Å": 0.92, "beyond": 0.36}, "hirshfeld_spins": {"Ga147": 0.5, "N133": 0.08}, "hyperfine_couplings_MHz": [{"atom": "Ga147", "isotope": "Ga-69", "isotropic": 3710.2, "principal_values": [3617.7, 3619.1, 3893.7]}, {"atom": "Si204", "isotope": "Si-29", "isotropic": -71.6, "principal_values": [-80.3, -67.5, -67.1]}, {"atom": "N133", "isotope": "N-14", "isotropic": 52.2, "principal_values": [48.5, 48.7, 59.3]}, {"atom": "N131", "isotope": "N-14", "isotropic": 45.0, "principal_values": [41.9, 42.1, 51.0]}], "localised_orbitals": [{"eV": 1.9, "spin": "up", "filling": 1.0, "share_on_the_near_atoms": 0.66, "largest_shares": {"Ga147": 0.44, "H268": 0.1, "N133": 0.09, "N131": 0.08}}], "included_correction_for_periodic_images_eV": 0.12}, {"charge": "0", "net_spin_moment_mu_B": 0, "atoms": [{"atom": "H267", "bonds_angstrom": {"Si204": 1.454}, "iao_charge": -0.18}, {"atom": "H268", "bonds_angstrom": {"Ga147": 1.534}, "iao_charge": -0.11}, {"atom": "Si204", "bonds_angstrom": {"H267": 1.454, "O261": 1.611, "O265": 1.623, "O243": 1.625}, "bond_angles_degrees": [105.1, 107.0, 109.0, 110.2, 112.6, 113.1], "iao_charge": 1.53, "iao_charge_in_the_clean_stack": 1.78}, {"atom": "Ga147", "bonds_angstrom": {"H268": 1.534, "N134": 1.982, "N133": 1.986, "N131": 1.994}, "bond_angles_degrees": [105.8, 106.4, 106.6, 107.4, 109.2, 120.6], "iao_charge": 0.67, "iao_charge_in_the_clean_stack": 0.96}, {"atom": "Ga136", "bonds_angstrom": {"N129": 1.872, "N122": 1.888, "N121": 1.904}, "bond_angles_degrees": [116.1, 117.6, 118.9], "iao_charge": 0.97, "iao_charge_in_the_clean_stack": 0.96}, {"atom": "O153", "bonds_angstrom": {"Si185": 1.625, "Ga150": 1.823}, "bond_angles_degrees": [129.6], "iao_charge": -0.87, "iao_charge_in_the_clean_stack": -0.81}], "distances_across_the_defect_angstrom": {"Si204–Ga147": 3.72}, "new_bonds_angstrom": {"Ga147–H268": 1.53, "Si204–H267": 1.45}, "broken_bonds_angstrom": {"Ga136–O153": 3.3}, "largest_move_of_a_host_atom_angstrom": {"within 5 Å": 1.21, "beyond": 0.35}, "localised_orbitals": [{"eV": -0.01, "spin": "both", "filling": 1.0, "share_on_the_near_atoms": 0.76, "largest_shares": {"H268": 0.22, "H267": 0.14, "N133": 0.08, "O243": 0.06}}], "included_correction_for_periodic_images_eV": 0.0}], "hydrogen's_vibrations_in_r²SCAN": {"charge": "+2", "stretches_with_only_that_bond's_atoms_moving_per_cm": [{"bond": "O238–H267", "length_angstrom": 0.998, "with_H": {"harmonic": 3122, "anharmonic_fundamental": 2789}, "with_D": {"harmonic": 2273, "anharmonic_fundamental": 2098}}, {"bond": "Si204–H268", "length_angstrom": 1.555, "with_H": {"harmonic": 1752, "anharmonic_fundamental": 1653}, "with_D": {"harmonic": 1261, "anharmonic_fundamental": 1209}}], "harmonic_modes_of_its_H_with_all_other_atoms_held_per_cm": [648, 810, 828, 1253, 1745, 3038], "their_zero_point_energy_eV": {"H": 0.516, "D": 0.365}}, "higher_forms_with_the_passivant": {"charge +4": {"r²SCAN": [{"eV_higher": 0.11, "net_spin_moment_mu_B": 0, "new_bonds_angstrom": {"O154–H267": 0.98, "Si204–O245": 1.84, "O247–H268": 0.98}, "broken_bonds_angstrom": {"Ga136–O153": 3.43}}, {"eV_higher": 0.82, "net_spin_moment_mu_B": 0, "new_bonds_angstrom": {"Si204–O245": 1.76, "O247–H267": 0.97, "O265–H268": 0.99}, "broken_bonds_angstrom": {"Ga136–O153": 3.45, "Ga137–O151": 2.48}}, {"eV_higher": 1.35, "net_spin_moment_mu_B": 0, "new_bonds_angstrom": {"O153–H268": 0.98, "Si204–O245": 1.73, "O261–H267": 0.97}, "broken_bonds_angstrom": {"Ga136–O153": 3.52}}]}, "charge +2": {"r²SCAN": [{"eV_higher": 0.33, "net_spin_moment_mu_B": 0, "new_bonds_angstrom": {"Si204–H268": 1.49, "O261–H267": 1.01}, "broken_bonds_angstrom": {"Ga137–O151": 2.65}}, {"eV_higher": 0.36, "net_spin_moment_mu_B": 0, "new_bonds_angstrom": {"Si204–H268": 1.5, "O261–H267": 1.08}, "broken_bonds_angstrom": {"Ga136–O153": 2.77}}, {"eV_higher": 0.83, "net_spin_moment_mu_B": 0, "new_bonds_angstrom": {"Ga147–Si204": 2.67, "O229–H268": 0.98, "O261–H267": 0.98}}, {"eV_higher": 1.01, "net_spin_moment_mu_B": 0, "new_bonds_angstrom": {"Ga147–Si204": 2.62, "O229–H267": 0.98, "O247–H268": 0.99}, "broken_bonds_angstrom": {"Ga149–O152": 3.1}}, {"eV_higher": 1.32, "net_spin_moment_mu_B": 0, "new_bonds_angstrom": {"Ga147–Si204": 2.63, "O243–H268": 0.98, "O247–H267": 0.98}, "broken_bonds_angstrom": {"Ga136–O153": 2.83, "Ga149–O152": 3.11}}, {"eV_higher": 1.76, "net_spin_moment_mu_B": 0, "new_bonds_angstrom": {"O153–H267": 0.97, "Si204–O245": 1.82, "O229–H268": 0.98}, "broken_bonds_angstrom": {"Ga136–O153": 3.52, "Ga143–O229": 2.33}}, {"eV_higher": 2.06, "net_spin_moment_mu_B": 0, "new_bonds_angstrom": {"Ga147–Si204": 2.67, "O243–H267": 0.99, "O265–H268": 0.98}, "broken_bonds_angstrom": {"Ga136–O153": 2.79}}]}, "charge +1": {"r²SCAN": [{"eV_higher": 0.83, "net_spin_moment_mu_B": 1, "new_bonds_angstrom": {"Ga147–H268": 1.79, "Si204–H267": 1.67, "H267–H268": 0.99}, "broken_bonds_angstrom": {"Ga136–O153": 3.19}}]}, "charge 0": {"r²SCAN": [{"eV_higher": 0.22, "net_spin_moment_mu_B": 0, "new_bonds_angstrom": {"Ga147–H268": 1.54, "Si204–H267": 1.46}}, {"eV_higher": 1.49, "net_spin_moment_mu_B": 0, "new_bonds_angstrom": {"Si204–H268": 1.45, "O238–H267": 0.98}, "broken_bonds_angstrom": {"Ga136–O153": 3.29, "Ga149–O152": 3.16}}, {"eV_higher": 1.79, "net_spin_moment_mu_B": 0, "new_bonds_angstrom": {"Si204–H268": 1.48, "O261–H267": 1.01}, "broken_bonds_angstrom": {"Ga136–O153": 3.04, "Ga137–O151": 2.55}}]}}, "run_times": ["r²SCAN relaxation in our DFT code, 41 runs (265 to 267 atoms): 59 to 812 s each on 16 vCPUs (AMD EPYC, Intel Xeon).", "search of the defect's forms with the learned potential PET-MAD, 6 runs (265 to 267 atoms): 287 to 680 s each on 16 vCPUs (AMD EPYC, Intel Xeon).", "r²SCAN single point with a search for lower states in our DFT code, 8 runs (265 to 267 atoms): 171 to 419 s each on 16 vCPUs (AMD EPYC, Intel Xeon).", "r²SCAN rough single points on the proposed forms in our DFT code, 14 runs (265 to 267 atoms): 58 to 240 s each on 16 vCPUs (AMD EPYC, AMD EPYC 9755, Intel Xeon, Intel Xeon 6975P-C).", "relaxations with a learned potential, and not DFT, 19 runs (265 to 267 atoms): 7 to 40 s each on one shared H100.", "HSE06 relaxation in our DFT code, 3 runs (266 to 267 atoms): 367 to 536 s each on 16 vCPUs (AMD EPYC, Intel Xeon).", "HSE06 single point with a search for lower states in our DFT code, 7 runs (265 to 267 atoms): 35 to 41 s each on one H200.", "HSE06 relaxation in our DFT code, 3 runs (265 atoms): 18 to 27 s each on one H200.", "HISS single point with a search for lower states in our DFT code, 2 runs (265 to 266 atoms): 51 to 93 s each on one H200.", "HISS single point with a search for lower states in our DFT code, 2 runs (265 atoms): 812 to 1,510 s each on 32 vCPUs (Intel Xeon).", "TASK single point with a search for lower states in our DFT code, 4 runs (265 to 266 atoms): 142 to 323 s each on 16 vCPUs (AMD EPYC, Intel Xeon).", "r²SCAN relaxation in our DFT code, 27 runs (266 to 267 atoms): 13 to 30 s each on one H100.", "r²SCAN single point with a search for lower states in our DFT code, 5 runs (267 atoms): 13 to 17 s each on one H100.", "HSE06 relaxation in our DFT code, 6 runs (267 atoms): 19 to 30 s each on one H100.", "HSE06 single point with a search for lower states in our DFT code, 5 runs (267 atoms): 40 to 57 s each on one H100.", "HISS single point with a search for lower states in our DFT code, 5 runs (267 atoms): 57 to 75 s each on one H100.", "TASK single point with a search for lower states in our DFT code, 5 runs (267 atoms): 13 to 19 s each on one H100.", "r²SCAN displacements of hydrogen in our DFT code (267 atoms): 1,591 s on 16 vCPUs (AMD EPYC 9755).", "HSE06 relaxation in our DFT code (267 atoms): 738 s on 32 vCPUs (Intel Xeon)."]}